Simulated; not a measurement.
{"formula": "CdGeAs2", "space_group": "I-42d", "property": "point defect", "of": {"defect": "Ni on Ge's site"}, "method": {"name": "r²SCAN+rVV10 supercell at one k-point, searched from several starting structures in PBEsol, corrected for its size, and set against HSE06's band edges", "program": "VASP 6.6.1, with our DFT code for the band edges and the permittivity, and pydefect 0.10.1 for the correction", "known_error": "Twenty-nine levels of Ti to Cu, nearly all in tetrahedral semiconductors, were 0.2 eV from measured ones on average, but both in gaps of over 3.5 eV were 0.8 too high; formation energies were 0.5 eV off for Schottky and Frenkel pairs, nearly all in halides, and a like calculation of neutral oxygen vacancies was 0.8 eV off."}, "notes": ["Where Ni has a partly filled d or f shell, its levels are less sure, since r²SCAN misplaces such a shell."], "caution": "Some of these results are doubtful; see the notes after them.", "structure": {"cell": {"a": 5.957, "c": 11.236}, "sites": [["Cd", "4a", 0, 0, 0], ["Ge", "4b", 0, 0, 0.5], ["As", "8d", 0.2784, 0.25, 0.125]], "relaxed_in": "r²SCAN+rVV10", "starting_structure": "a calculated one from the Materials Project"}, "values": {"host_band_gap_eV": 0.52, "stable_charges": [0, -1], "transition_levels": [{"charges": "0/-1", "above_valence_band_eV": 0.3, "below_conduction_band_eV": 0.22}], "formation_energy_with_fermi_level_at_valence_band_top_eV": {"+2": 2.21, "0": 1.62, "-1": 1.92, "-2": 2.57, "-3": 3.87}, "formation_energy_with_fermi_level_in_mid_gap_eV": 1.62, "growth_for_these_energies": {"favours_the_defect": "most", "chemical_potentials_from_elements_at_0_K_eV": {"Ni": -0.53, "Ge": -0.04}, "in_equilibrium_with": ["solid Cd₃As₂ from the Materials Project", "solid NiAs₂ from the Materials Project", "solid NiGe from the Materials Project"]}, "unpaired_electrons": {"0": 2, "-1": 3}, "capture_of_a_carrier": {"charge_before": -1, "captures": "hole", "zero_phonon_line_eV": 0.3, "relaxation_energy_eV": 0.06, "mean_phonon_energy_meV": null, "huang_rhys_factor": null, "classical_barrier_to_nonradiative_capture_eV": null, "emission_peak_if_radiative_eV": 0.25, "emission_width_at_300_K_eV": 0.13}}, "ground_state": {"method": "r²SCAN+rVV10", "program": "our DFT code", "energy_above_hull_meV_per_atom": 0, "magnetic_order": "none"}, "notes_on_the_results": {"notes": ["Charges from +2 to −4 were calculated, in a supercell of 48 atoms whose images lie 11.0 Å apart. There, at one mean-value k-point, away from Γ, VASP relaxed 31 defect structures with PBEsol, and then, with r²SCAN+rVV10, the best at each charge that the defect held. A relaxation stops, often at its first step in the second functional, once it is predicted to gain under 4 meV more in the first or 8 meV in the second, and that gain is counted. One that runs out of steps may have up to 50 meV left. The size correction (after Kumagai and Oba) uses a static permittivity of 15.2 to 15.7 by axis, from our DFT code's perturbation theory with r²SCAN. That functional gives this crystal a direct gap of only 0.18 eV, so the permittivity is a rough one, from a coarse k-mesh that avoids the points of high symmetry.", "Aligned by the mean electrostatic potential, HSE06's valence-band top lies 0.15 eV below r²SCAN+rVV10's, and its conduction-band bottom 0.21 eV above r²SCAN+rVV10's, whose gap is 0.16 eV with the supercell's settings. Unless it is said below, a deep level stays put while those edges move, so its depth changes by that edge's shift.", "No positive state was found to be stable in the gap (though the crossing (+1/0) lies only 0.14 eV inside the valence band).", "At a charge of −1, with three unpaired electrons and 53% of the atoms' spin on one Ni, it has 4 As at 2.30 Å, where Ge had 4 As at 2.44 Å. At a charge of 0, with two unpaired electrons and 56% of the atoms' spin on one Ni, it has 4 As at 2.28 Å, where Ge had 4 As at 2.44 Å.", "At a charge of −1 the defect can capture a hole from the valence-band top, which frees 0.30 eV. The atoms then move, by 1.6 amu^½ Å in mass-weighted distance, and give 0.06 eV to phonons, so the emission peaks at 0.25 eV. They relax too little within the cell for the phonons' energy to be told from noise, but by a classical estimate the band is 0.13 eV wide at half its height at 300 K. As it came, that energy is 20 meV, for a Huang–Rhys factor of 2.9, which is only for information. The two states' parabolas cross 0.26 eV up, which is the classical barrier to capture without light. Any error in HSE06's gap passes into these energies. This isn't the light of a transition within Ni's own d or f shells, which wasn't calculated. With so little relaxation the barrier can't be told from noise either. In our tests in GaN, this method's emission peaks were 0.15 to 0.9 eV too low.", "These numbers aren't settled, and are only for information. With the Fermi level at the valence-band top, the formation energy came out at 1.76 eV at a charge of +1.", "With the Fermi level at the valence-band top, the formation energy is 5.60 eV at a charge of −4. By these runs that charge is never stable, and in a larger cell the defect may not keep it.", "At a charge of +2, where it isn't stable, the last carriers may be the band's own, which only so small a cell holds near the defect. Only the nearest neighbours are listed, so longer bonds may be left out.", "The remaining notes are on the crystal's structure and ground state.", "In r²SCAN+rVV10, a gap as narrow as this crystal's is often half the real one, or less."]}, "run_times": {"this_property": ["Our DFT code, r²SCAN single point, 2 runs (8 atoms): 5 s (75 k-points) and 8 s (200 k-points) on 4 vCPUs (AMD EPYC).", "Our DFT code, r²SCAN single point with band energies, 4 runs (8 atoms): from 6 s (147 k-points, bands at 3 k-points) to 13 s (5×5×5 k-mesh, bands at 4 k-points) on 4 vCPUs (AMD EPYC), summing to 39 s.", "Our DFT code, HSE06 single point (8 atoms, 75 k-points): 23 s on 16 vCPUs (AMD EPYC).", "Our DFT code, HSE06 single point with band energies (8 atoms, 75 k-points, bands at 3 k-points): 57 s on 16 vCPUs (AMD EPYC).", "Our DFT code, r²SCAN DFPT permittivity and Born charges with their ground state (8 atoms, 75 k-points): 13 min on 4 vCPUs (AMD EPYC).", "Our DFT code, r²SCAN DFPT Γ-point phonons with their ground state (8 atoms, 75 k-points): 9.9 min on 16 vCPUs (AMD EPYC).", "pydefect, finite-size charge corrections, 34 runs: 2 to 4 s each on 4 vCPUs, summing to 85 s.", "Its runs, timed or not, include those on the perfect crystal, and any on an element, but not those behind its hull of competing phases."]}}